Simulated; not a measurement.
{"series": "added X (4.3 per nm², or 1/2 for each (1×1) cell of the unreconstructed face), on bare NiAl(110)", "what_changes": "the halogen X", "about": "These values are gathered from the members' own records, and the series may have further members that aren't given here. A pair of members is compared in the methods that have both. The methods disagree on it if two put it in opposite orders, each by more than any stated margin, and it's otherwise too close to tell if one is within that margin. Signs are counted likewise. A percentage is null where the mean size is within the margin. Agreement between methods doesn't show that they're right.", "quantities": [{"quantity": "the mean energy of 1/2 X₂(g) → X(surface), in eV", "methods_and_checks": ["r²SCAN+rVV10, on the lowest structures that a search on learned potentials and DFT's relaxations found. A mean or a change counts from the starting surface. RPBE and rev-vdW-DF2 are single points on the r²SCAN+rVV10 structures and lattice, and of those only rev-vdW-DF2 has dispersion. The cell keeps the untreated lattice, so a modified layer can be strained. Energies have no zero-point, thermal or spin–orbit terms, and none is a barrier. Against measurements, r²SCAN+rVV10 overbound atoms on metals by a mean 12% of their bonds (28% for halogens), where RPBE erred by 5%, and its shifts of levels were off by 38%. Both missed our marks."], "members": [{"member": "F", "note": "Back bonds broken in the cell: 7. Added atoms that lie beneath a neighbour: 0. Atoms other than H, N, O, S and halogens that lie over 1.2 Å from the starting places that they best match: 1 Al (up to 2.1 Å; 1 lifted by over 1.5 Å, and at most 1.6) and 1 Ni (up to 2.5 Å). New bonds among the surface's own atoms: 4 Ni–Ni and 1 Al–Ni.", "r²SCAN+rVV10": -4.13, "RPBE": -3.59, "rev-vdW-DF2": -3.94}, {"member": "Cl", "note": "The added atoms lie on the surface, and break none of its back bonds.", "r²SCAN+rVV10": -2.14, "RPBE": -1.49, "rev-vdW-DF2": -1.92}, {"member": "Br", "note": "The added atoms lie on the surface, and break none of its back bonds.", "r²SCAN+rVV10": -1.96, "RPBE": -1.23, "rev-vdW-DF2": -1.7}, {"member": "I", "note": "The added atoms lie on the surface, and break none of its back bonds.", "r²SCAN+rVV10": -1.85, "RPBE": -1.09, "rev-vdW-DF2": -1.61}], "agreement": {"margin": 0.03, "all methods": {"on_each_member's_sign": {"agree": 4, "disagree": 0}, "on_each_pair's_order": {"agree": 6, "disagree": 0}}, "RPBE against r²SCAN+rVV10": {"on_each_member's_sign": {"agree": 4, "disagree": 0}, "on_each_pair's_order": {"agree": 6, "disagree": 0}, "mean_difference": 0.67, "mean_absolute_difference_as_percent_of_the_mean_size": 26.6, "mean_absolute_difference_in_changes_between_members_as_percent_of_their_mean_size": 10.5}, "rev-vdW-DF2 against r²SCAN+rVV10": {"on_each_member's_sign": {"agree": 4, "disagree": 0}, "on_each_pair's_order": {"agree": 6, "disagree": 0}, "mean_difference": 0.228, "mean_absolute_difference_as_percent_of_the_mean_size": 9.0, "mean_absolute_difference_in_changes_between_members_as_percent_of_their_mean_size": 3.3}}}, {"quantity": "the change of the work function, in eV", "methods_and_checks": [{"for": ["F"], "about": "r²SCAN+rVV10, on the lowest structures that a search on learned potentials and DFT's relaxations found. A mean or a change counts from the starting surface. RPBE and rev-vdW-DF2 are single points on the r²SCAN+rVV10 structures and lattice, and of those only rev-vdW-DF2 has dispersion. The cell keeps the untreated lattice, so a modified layer can be strained. Energies have no zero-point, thermal or spin–orbit terms, and none is a barrier. Against measurements, r²SCAN+rVV10 overbound atoms on metals by a mean 12% of their bonds (28% for halogens), where RPBE erred by 5%, and its shifts of levels were off by 38%. Both missed our marks. A rebuilt layer's shift of levels depends on the structure that its search ended in, which all the methods share. In 76 such layers a second search moved it by a mean 22% (0.24 eV) in r²SCAN+rVV10, and by up to 2 eV, with a change of sign. It moved 78 plain overlayers' shifts by a mean 4%, and seven of those by 0.05 to 0.5 eV."}, {"for": ["Cl", "Br", "I"], "about": "r²SCAN+rVV10, on the lowest structures that a search on learned potentials and DFT's relaxations found. A mean or a change counts from the starting surface. RPBE and rev-vdW-DF2 are single points on the r²SCAN+rVV10 structures and lattice, and of those only rev-vdW-DF2 has dispersion. The cell keeps the untreated lattice, so a modified layer can be strained. Energies have no zero-point, thermal or spin–orbit terms, and none is a barrier. Against measurements, r²SCAN+rVV10 overbound atoms on metals by a mean 12% of their bonds (28% for halogens), where RPBE erred by 5%, and its shifts of levels were off by 38%. Both missed our marks."}], "members": [{"member": "F", "r²SCAN+rVV10": 0.75, "RPBE": 0.75, "rev-vdW-DF2": 0.77}, {"member": "Cl", "r²SCAN+rVV10": 0.03, "RPBE": 0.08, "rev-vdW-DF2": 0.1}, {"member": "Br", "r²SCAN+rVV10": -0.49, "RPBE": -0.43, "rev-vdW-DF2": -0.39}, {"member": "I", "r²SCAN+rVV10": -0.78, "RPBE": -0.71, "rev-vdW-DF2": -0.68}], "agreement": {"margin": 0.03, "all methods": {"on_each_member's_sign": {"agree": 3, "disagree": 0, "too_close_to_tell": 1}, "on_each_pair's_order": {"agree": 6, "disagree": 0}}, "RPBE against r²SCAN+rVV10": {"on_each_member's_sign": {"agree": 3, "disagree": 0, "too_close_to_tell": 1}, "on_each_pair's_order": {"agree": 6, "disagree": 0}, "mean_difference": 0.045, "mean_absolute_difference_as_percent_of_the_mean_size": 8.8, "mean_absolute_difference_in_changes_between_members_as_percent_of_their_mean_size": 4.3}, "rev-vdW-DF2 against r²SCAN+rVV10": {"on_each_member's_sign": {"agree": 3, "disagree": 0, "too_close_to_tell": 1}, "on_each_pair's_order": {"agree": 6, "disagree": 0}, "mean_difference": 0.0725, "mean_absolute_difference_as_percent_of_the_mean_size": 14.1, "mean_absolute_difference_in_changes_between_members_as_percent_of_their_mean_size": 5.3}}}, {"quantity": "the energy to take off Ni(g), in eV", "methods_and_checks": ["r²SCAN+rVV10. Each value is one local removal from the lowest structure that a search found, with ligands from within 5 Å. What stays behind was only relaxed, so a value is an upper bound, and can jump by several eV between members with the atom that was within reach and how well its hole heals. All the methods share those structures, so their agreement doesn't make such a jump a trend in etching. None has been checked against a measurement. RPBE and rev-vdW-DF2 are single points on the r²SCAN+rVV10 structures and lattice, and of those only rev-vdW-DF2 has dispersion. The cell keeps the untreated lattice, so a modified layer can be strained. Energies have no zero-point, thermal or spin–orbit terms, and none is a barrier."], "members": [{"member": "F", "note": "Bonds cut: 5 Al–Ni and 1 Ni–F.", "r²SCAN+rVV10": 5.18, "RPBE": 4.41, "rev-vdW-DF2": 5.19}, {"member": "Cl", "note": "Bonds cut: 6 Al–Ni and 1 Ni–Cl.", "r²SCAN+rVV10": 4.81, "RPBE": 4.22, "rev-vdW-DF2": 4.94}, {"member": "Br", "note": "Bonds cut: 6 Al–Ni and 1 Ni–Br.", "r²SCAN+rVV10": 5.56, "RPBE": 4.82, "rev-vdW-DF2": 5.57}, {"member": "I", "note": "Bonds cut: 6 Al–Ni and 1 Ni–I.", "r²SCAN+rVV10": 5.69, "RPBE": 4.93, "rev-vdW-DF2": 5.69}], "agreement": {"margin": 0.03, "all methods": {"on_each_member's_sign": {"agree": 4, "disagree": 0}, "on_each_pair's_order": {"agree": 6, "disagree": 0}}, "RPBE against r²SCAN+rVV10": {"on_each_member's_sign": {"agree": 4, "disagree": 0}, "on_each_pair's_order": {"agree": 6, "disagree": 0}, "mean_difference": -0.715, "mean_absolute_difference_as_percent_of_the_mean_size": 13.5, "mean_absolute_difference_in_changes_between_members_as_percent_of_their_mean_size": 18.5}, "rev-vdW-DF2 against r²SCAN+rVV10": {"on_each_member's_sign": {"agree": 4, "disagree": 0}, "on_each_pair's_order": {"agree": 6, "disagree": 0}, "mean_difference": 0.0375, "mean_absolute_difference_as_percent_of_the_mean_size": 0.7, "mean_absolute_difference_in_changes_between_members_as_percent_of_their_mean_size": 12.9}}}, {"quantity": "the energy to take off NiX₂(g), in eV", "methods_and_checks": ["r²SCAN+rVV10. Each value is one local removal from the lowest structure that a search found, with ligands from within 5 Å. What stays behind was only relaxed, so a value is an upper bound, and can jump by several eV between members with the atom that was within reach and how well its hole heals. All the methods share those structures, so their agreement doesn't make such a jump a trend in etching. None has been checked against a measurement. RPBE and rev-vdW-DF2 are single points on the r²SCAN+rVV10 structures and lattice, and of those only rev-vdW-DF2 has dispersion. The cell keeps the untreated lattice, so a modified layer can be strained. Energies have no zero-point, thermal or spin–orbit terms, and none is a barrier."], "members": [{"member": "F", "note": "Bonds cut: 5 Ni–Ni, 3 Al–Ni and 3 Al–F. It had none of its 2 ligands, and took 2 from other atoms.", "r²SCAN+rVV10": 5.76, "RPBE": 4.93, "rev-vdW-DF2": 6.05}, {"member": "Cl", "note": "Bonds cut: 6 Al–Ni, 2 Al–Cl and 1 Ni–Cl. It had 1 of its 2 ligands, and took 1 from other atoms.", "r²SCAN+rVV10": 4.13, "RPBE": 2.87, "rev-vdW-DF2": 4.26}, {"member": "Br", "note": "Bonds cut: 6 Al–Ni, 3 Ni–Br and 2 Al–Br. It had 1 of its 2 ligands, and took 1 from other atoms.", "r²SCAN+rVV10": 4.72, "RPBE": 3.21, "rev-vdW-DF2": 4.68}, {"member": "I", "note": "Bonds cut: 6 Al–Ni, 3 Ni–I and 2 Al–I. It had 1 of its 2 ligands, and took 1 from other atoms.", "r²SCAN+rVV10": 5.32, "RPBE": 3.61, "rev-vdW-DF2": 5.19}], "agreement": {"margin": 0.03, "all methods": {"on_each_member's_sign": {"agree": 4, "disagree": 0}, "on_each_pair's_order": {"agree": 6, "disagree": 0}}, "RPBE against r²SCAN+rVV10": {"on_each_member's_sign": {"agree": 4, "disagree": 0}, "on_each_pair's_order": {"agree": 6, "disagree": 0}, "mean_difference": -1.33, "mean_absolute_difference_as_percent_of_the_mean_size": 26.6, "mean_absolute_difference_in_changes_between_members_as_percent_of_their_mean_size": 52.6}, "rev-vdW-DF2 against r²SCAN+rVV10": {"on_each_member's_sign": {"agree": 4, "disagree": 0}, "on_each_pair's_order": {"agree": 6, "disagree": 0}, "mean_difference": 0.0625, "mean_absolute_difference_as_percent_of_the_mean_size": 3.0, "mean_absolute_difference_in_changes_between_members_as_percent_of_their_mean_size": 26.0}}}, {"quantity": "the energy to take off AlX₃(g), in eV", "methods_and_checks": ["r²SCAN+rVV10. Each value is one local removal from the lowest structure that a search found, with ligands from within 5 Å. What stays behind was only relaxed, so a value is an upper bound, and can jump by several eV between members with the atom that was within reach and how well its hole heals. All the methods share those structures, so their agreement doesn't make such a jump a trend in etching. None has been checked against a measurement. RPBE and rev-vdW-DF2 are single points on the r²SCAN+rVV10 structures and lattice, and of those only rev-vdW-DF2 has dispersion. The cell keeps the untreated lattice, so a modified layer can be strained. Energies have no zero-point, thermal or spin–orbit terms, and none is a barrier."], "members": [{"member": "F", "note": "Bonds cut: 1 Ni–F, 3 Al–F and 2 Al–Ni. It had 3 of its 3 ligands, but by the net change it left 1 of those behind, and took 1 from other atoms.", "r²SCAN+rVV10": 2.82, "RPBE": 1.49, "rev-vdW-DF2": 2.39}, {"member": "Cl", "note": "Bonds cut: 6 Al–Ni, 4 Ni–Cl and 2 Al–Cl. It had 1 of its 3 ligands, and took 2 from other atoms.", "r²SCAN+rVV10": 2.56, "RPBE": 0.61, "rev-vdW-DF2": 2.07}, {"member": "Br", "note": "Bonds cut: 6 Al–Ni, 6 Ni–Br and 3 Al–Br. It had none of its 3 ligands, and took 3 from other atoms.", "r²SCAN+rVV10": 3.87, "RPBE": 1.56, "rev-vdW-DF2": 3.17}, {"member": "I", "note": "Bonds cut: 6 Al–Ni, 6 Ni–I and 3 Al–I. It had none of its 3 ligands, and took 3 from other atoms.", "r²SCAN+rVV10": 5.29, "RPBE": 2.7, "rev-vdW-DF2": 4.48}], "agreement": {"margin": 0.03, "all methods": {"on_each_member's_sign": {"agree": 4, "disagree": 0}, "on_each_pair's_order": {"agree": 6, "disagree": 0}}, "RPBE against r²SCAN+rVV10": {"on_each_member's_sign": {"agree": 4, "disagree": 0}, "on_each_pair's_order": {"agree": 6, "disagree": 0}, "mean_difference": -2.04, "mean_absolute_difference_as_percent_of_the_mean_size": 56.3, "mean_absolute_difference_in_changes_between_members_as_percent_of_their_mean_size": 44.8}, "rev-vdW-DF2 against r²SCAN+rVV10": {"on_each_member's_sign": {"agree": 4, "disagree": 0}, "on_each_pair's_order": {"agree": 6, "disagree": 0}, "mean_difference": -0.607, "mean_absolute_difference_as_percent_of_the_mean_size": 16.7, "mean_absolute_difference_in_changes_between_members_as_percent_of_their_mean_size": 14.6}}}]}